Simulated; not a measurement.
{"formula": "ZnH2SBr2", "space_group": "Cmc2_1", "property": "effective masses", "method": {"name": "r²SCAN+rVV10 without spin–orbit coupling or phonons, as the bare bands' conductivity masses, averaged over each edge's carriers at 300 K", "program": "The DFT code and BoltzTraP2 26.3.1", "known_error": "In our tests against HSE06 with spin–orbit coupling, r²SCAN's mean masses were 8% off for the electrons of 12 semiconductors and 13% off for the holes of nine, which were mostly too light."}, "notes": ["A carrier's mass is the harmonic mean over directions.", "The distance to the next band is the least at one k-point, among the states within 0.1 eV of the edge.", "Coordinates of k are in the reciprocal axes of the conventional cell.", "The remaining notes are on the crystal's structure and ground state.", "The gap in r²SCAN+rVV10 is typically 20 to 30% too narrow, by our tests."], "caution": "The crystal's structure or ground state is in some doubt; see the notes after the results.", "structure": {"cell": {"a": 13.178, "b": 5.239, "c": 7.783}, "sites": [["Zn", "4a", 0, 0.303, 0], ["H", "8b", 0.0746, 0.1751, 0.3584], ["S", "4a", 0, 0.0265, 0.2824], ["Br", "8b", 0.1518, 0.5204, 1.0231]], "relaxed_in": "r²SCAN+rVV10", "starting_structure": "a calculated one from the Alexandria database"}, "values": {"electron_mass_mₑ": 0.61, "electron_masses_by_direction_mₑ": {"along c": 0.36, "along b": 0.94, "along a": 0.96}, "electron_density_of_states_mass_mₑ": 0.62, "effective_density_of_conduction_states_at_300_K_per_cm3": 1.2e+19, "conduction_bottom_at": "Γ", "distance_to_the_next_conduction_band_eV": 1.39, "hole_mass_mₑ": 1.8, "hole_masses_by_direction_mₑ": {"along c": 0.67, "along b": 8.6, "along a": 11}, "hole_density_of_states_mass_mₑ": 6.1, "effective_density_of_valence_states_at_300_K_per_cm3": 3.7e+20, "valence_top_at": "near k = (0, 0.18, 0)", "distance_to_the_next_valence_band_eV": 0.1}, "ground_state": {"method": "r²SCAN+rVV10", "program": "dft", "energy_above_hull_meV_per_atom": 80, "magnetic_order": "none"}, "notes_on_the_results": {"notes": ["The valence band comes within 0.02 eV of its top at Γ too.", "The remaining notes are on the crystal's structure and ground state.", "The crystal's relaxation moved far from the starting structure."]}, "run_times": {"this_property": ["r²SCAN+rVV10 single point with band energies, 6 runs (12 atoms, 45 k-points): from 3 s (bands at 45 k-points) to 24 s (bands at 242 k-points) on 16 vCPUs, summing to 70 s.", "r²SCAN+rVV10 single point with band energies (12 atoms, 45 k-points, bands at 1 k-point): 9 s on 4 vCPUs (Intel Xeon).", "BoltzTraP2, band interpolation and Boltzmann transport (12 atoms, 5 bands, 598 irreducible k-points): 20 s on 4 vCPUs (Intel Xeon).", "Together these used 21 vCPU-minutes."]}}